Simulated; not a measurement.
{"formula": "C14H14N2O4Zn", "space_group": "P-1", "property": "effective masses", "method": {"name": "r²SCAN+rVV10 without spin–orbit coupling or phonons, as the bare bands' conductivity masses, averaged over each edge's carriers at 300 K", "program": "The DFT code and BoltzTraP2 26.3.1"}, "notes": ["A carrier's mass is the harmonic mean over directions.", "The distance to the next band is the least at one k-point, among the states within 0.1 eV of the edge.", "A density-of-states mass gives the effective density of states at 300 K, and can lie under the conductivity mass where a band isn't parabolic.", "Coordinates of k are in the reciprocal axes of the conventional cell.", "The remaining notes are on the crystal's structure and ground state.", "The gap in r²SCAN+rVV10 is typically 20 to 30% too narrow, by our tests."], "caution": "Some of these results are doubtful; see the notes after them.", "structure": {"cell": {"a": 7.723, "b": 8.936, "c": 10.418, "alpha": 108.5, "beta": 98.66, "gamma": 99.49}, "sites": [["N", "2i", 0.1524, 0.1764, 0.3315], ["N", "2i", 0.1751, 0.7959, 0.9642], ["H", "2i", 0.0149, 0.3677, 0.0004], ["H", "2i", 0.0386, 0.5904, 0.2193], ["H", "2i", 0.0422, 0.9694, 0.6201], ["H", "2i", 0.0476, 0.7633, 0.3976], ["H", "2i", 0.3195, 0.3379, 0.8556], ["H", "2i", 0.3412, 0.3408, 0.2966], ["H", "2i", 0.3515, 0.5651, 0.5116], ["H", "2i", 0.367, 0.7372, 0.6921], ["H", "2i", 0.37, 0.9382, 0.9099], ["H", "2i", 0.3554, 0.1364, 0.6077], ["H", "2i", 0.3857, 0.4255, 0.0403], ["H", "2i", 0.4678, 0.8366, 0.4804], ["H", "2i", 0.4958, 0.2824, 0.9493], ["H", "2i", 0.4737, 0.6812, 0.3277], ["Zn", "2i", 0.1667, 0.9834, 0.1503], ["C", "2i", 0.0421, 0.2679, 0.5394], ["C", "2i", 0.0448, 0.1507, 0.4155], ["C", "2i", 0.0543, 0.5247, 0.8039], ["C", "2i", 0.066, 0.6491, 0.9267], ["C", "2i", 0.1551, 0.422, 0.5801], ["C", "2i", 0.1619, 0.5508, 0.7126], ["C", "2i", 0.2336, 0.1819, 0.9664], ["C", "2i", 0.2587, 0.3241, 0.3687], ["C", "2i", 0.2632, 0.4486, 0.4896], ["C", "2i", 0.2775, 0.7032, 0.7536], ["C", "2i", 0.2799, 0.8206, 0.8785], ["C", "2i", 0.3659, 0.3154, 0.9503], ["C", "2i", 0.3866, 0.883, 0.2942], ["C", "2i", 0.5022, 0.8126, 0.3789], ["O", "2i", 0.1006, 0.1049, 0.8683], ["O", "2i", 0.2172, 0.8286, 0.2658], ["O", "2i", 0.2677, 0.1582, 0.0798], ["O", "2i", 0.4555, 0.9923, 0.2533]], "relaxed_in": "r²SCAN+rVV10", "starting_structure": "a measured one from the Crystallography Open Database"}, "values": {"electron_mass_mₑ": 5.8, "electron_masses_by_direction_mₑ": {"at 15° from a": 4.1, "at 17° from the normal to the ac plane": 5.4, "at 19° from [1−11]": 11}, "electron_density_of_states_mass_mₑ": 4.2, "effective_density_of_conduction_states_at_300_K_per_cm3": 2.2e+20, "conduction_bottom_at": "Γ", "distance_to_the_next_conduction_band_eV": 0.19, "hole_mass_mₑ": 18, "hole_masses_by_direction_mₑ": {"at 21° from c": 10, "at 16° from the normal to the ac plane": 20, "at 25° from the normal to the bc plane": 38}, "hole_density_of_states_mass_mₑ": 13, "effective_density_of_valence_states_at_300_K_per_cm3": 1.2e+21, "valence_top_at": "zone-boundary point k = (0.5, −0.5, 0.5)", "distance_to_the_next_valence_band_eV": 0.0}, "ground_state": {"method": "r²SCAN+rVV10", "program": "dft", "energy_above_hull_meV_per_atom": 161, "magnetic_order": "none"}, "notes_on_the_results": {"on_the_method": {"known_error": "We have no test on bands as narrow as its electrons' and holes', whose masses depend strongly on the functional, and whose real carriers often hop as small polarons."}}, "run_times": {"this_property": ["r²SCAN+rVV10 single point with band energies, 5 runs (70 atoms, 18 k-points): from 10 s (bands at 1 k-point) to 81 s (bands at 320 k-points) on 16 vCPUs (AMD EPYC), summing to 4.1 min.", "BoltzTraP2, band interpolation and Boltzmann transport (70 atoms, 6 bands, 315 irreducible k-points): 3 s on 4 vCPUs (AMD EPYC).", "Together these used 66 vCPU-minutes."]}}